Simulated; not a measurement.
{"formula": "Pd3AgS", "space_group": "Pma2", "property": "orbital make-up of the electronic states", "method": {"name": "r²SCAN, with Löwdin's projections of the states", "program": "our DFT code", "known_error": "In our tests on 61 crystals, our DFT code and VASP agreed within 0.05 eV on a centre and 1 point on a share nine times in ten, but another choice of orbitals often changes a share by 10 to 60% of itself, and typically moves a centre by 0.1 eV, or by 0.3 for an early metal's d and 0.7 for a metal's p."}, "notes": ["Our DFT code projects the states on free atoms' orbitals, made orthogonal by Löwdin's method, and our own script averages over energy, so counts and shares are approximate.", "A shell's centre is the mean energy of the middle 80% of its filled states, over all its element's atoms, and its marks are the means around their 10% and 90% points. Its count includes its share of the bonds, so a formally empty shell has one too.", "Energies are from the Fermi level, and states are counted down to −12 eV, or −17 for S 3p. A shell may have gaps between its marks, so its centre is a mean and needn't be a level. Weight in a distant band can pull a mark far out, and the centre too.", "Densities of states are of both spins, and are converged to about 5%, except beside narrow peaks and in dips. Those at the Fermi level are averaged over about 0.1 eV, so beside a steep edge they take in its tail.", "The rest of the states lies in shells that aren't named, such as most elements' outer s, or in no orbital, as between the atoms. Most metals' empty p shells aren't projected on, so their neighbours' counts and shares take in part of that weight."], "caution": "The crystal's structure or ground state is in some doubt; see the notes after the results.", "structure": {"cell": {"a": 5.723, "b": 6.801, "c": 4.501}, "sites": [["Pd", "2a", 0, 0, 0], ["Pd", "2b", 0, 0.5, 0.1973], ["Pd", "2c", 0.25, 0.2112, 0.5086], ["Ag", "2c", 0.25, 0.7998, 0.5079], ["S", "2c", 0.25, 0.2706, 1.0027]], "relaxed_in": "r²SCAN", "starting_structure": "a calculated one from the Alexandria database"}, "values": {"filled_shells": {"Pd 4d": {"electrons_per_atom": 9.3, "centre_eV": -2.74, "lower_mark_eV": -5.2, "upper_mark_eV": -1.3}, "Ag 4d": {"electrons_per_atom": 9.9, "centre_eV": -3.92, "lower_mark_eV": -4.7, "upper_mark_eV": -2.2}, "S 3p": {"electrons_per_atom": 4.4, "centre_eV": -5.79, "lower_mark_eV": -7.8, "upper_mark_eV": -1.1}}, "states_at_the_fermi_level_per_eV_per_atom": 0.47, "mean_states_per_eV_per_atom_in_ranges_from_the_fermi_level": {"−1.5 to 0 eV": 0.73, "−0.3 to 0 eV": 0.43, "0 to 0.3 eV": 0.45, "0 to 1.5 eV": 0.27}, "shares_at_the_fermi_level_percent": {"Pd 4d": 55, "S 3p": 22, "Ag 4d": 2, "the rest": 21}, "states_at_the_fermi_level_per_eV_per_atom_of_its_element": {"Pd 4d": 0.43, "Ag 4d": 0.039, "S 3p": 0.52}}, "ground_state": {"method": "r²SCAN", "program": "our DFT code", "energy_above_hull_meV_per_atom": 65, "magnetic_order": "none"}, "notes_on_the_results": {"notes": ["Within 1.5 eV of the Fermi level the density of states, per eV and atom and averaged over about 0.1 eV, is highest (1.97) at the lower end of that range. Within 1.5 eV of the Fermi level it is lowest (0.12) at +0.55 eV.", "The remaining notes are on the crystal's structure and ground state.", "The crystal lies 65 meV per atom above another structure of this formula, one built by analogy with a form of Pd₃AgSe, in space group Pa-3."]}, "run_times": {"this_property": ["Our DFT code, r²SCAN single point with density of states (10 atoms, 240 k-points, 1,800-point k-mesh for the density of states): 46 s on 16 vCPUs (AMD EPYC)."]}}